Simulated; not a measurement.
{"formula": "Sr2HTeF", "space_group": "I-4m2", "property": "relaxed structure and formation energy", "method": {"name": "r²SCAN", "program": "dft", "known_error": "On compounds other than oxides and halides in our tests, it missed measured formation enthalpies by 0.06 eV per atom and volumes by 1.6% on average. Its competing phases and elements may have used any of our builds. Put on one zero, their energies agreed within 0.13 meV per atom in nine of ten, but about one magnetic run in fifty ended in another state."}, "notes": ["A learned potential took the relaxation's first steps, and DFT finished it. No distortion of lower symmetry was looked for, except any that an order of spins or orbitals brings, so the crystal may be unstable against one.", "The values with spin–orbit coupling rest on a further run, with no atom moved. All the others leave it out.", "The hull is built from a list of measured and predicted phases of these elements, in the same method. Most of those were relaxed by a learned potential and then loosely by DFT, which in a few left the potential's cell as it was.", "The formation energy leaves out zero-point energy, which matters with so much hydrogen.", "Our list of phases has no other structure of this formula, so none was compared.", "The gap in r²SCAN is typically 20 to 30% too narrow, by our tests."], "values": {"formation_energy_eV_per_atom": -2.272, "energy_above_hull_meV_per_atom": 14, "cohesive_energy_eV_per_atom": 4.09, "band_gap_eV": 2.35, "gap_is_direct": false, "least_direct_gap_eV": 2.56, "density_g_per_cm3": 4.72, "volume_Å3_per_atom": 22.71, "magnetic_order": "none", "formation_energy_with_spin_orbit_eV_per_atom": -2.269, "band_gap_with_spin_orbit_eV": 2.3, "least_direct_gap_with_spin_orbit_eV": 2.3, "dimensions_of_bonding": 3, "is_polar": false, "nearest_neighbours_Å": {"Sr–F": 2.48, "Sr–H": 2.48, "Sr–Te": 3.52}, "neighbours": {"Sr": "2 H at 2.48 Å, 2 F at 2.48 Å (F–Sr–F 114°) and 4 Te at 3.52 Å [SrH₂F₂Te₄ square antiprism]", "H": "4 Sr at 2.48 Å", "Te": "8 Sr at 3.52 Å", "F": "4 Sr at 2.48 Å"}, "shortest_distances_of_other_pairs_Å": {"Sr–Sr": 3.84}, "lowest_mixture_of_other_formulas": [{"formula": "SrTe", "space_group": "Fm-3m", "share_of_atoms": 0.4, "formation_energy_eV_per_atom": -2.041, "structure_is_from": "the Materials Project"}, {"formula": "SrF2", "space_group": "Fm-3m", "share_of_atoms": 0.3, "formation_energy_eV_per_atom": -4.24, "structure_is_from": "the Materials Project"}, {"formula": "SrH2", "space_group": "Pnma", "share_of_atoms": 0.3, "formation_energy_eV_per_atom": -0.661, "structure_is_from": "the Materials Project"}], "energy_above_that_mixture_meV_per_atom": 14}, "structure": {"cell": {"a": 4.166, "c": 13.081}, "sites": [["Sr", "4e", 0, 0, 0.3534], ["H", "2c", 0, 0.5, 0.25], ["Te", "2a", 0, 0, 0], ["F", "2d", 0, 0.5, 0.75]], "relaxed_in": "r²SCAN", "before_relaxation": {"source": "a calculated one from the Alexandria database", "space_group": "I-4m2", "cell": {"a": 4.182, "c": 13.223}, "sites": [["Sr", "4e", 0, 0, 0.3537], ["H", "2c", 0, 0.5, 0.25], ["Te", "2a", 0, 0, 0], ["F", "2d", 0, 0.5, 0.75]]}}, "notes_on_the_results": {"notes": ["Through its 2 H, 4 Te and 2 F, Sr shares faces with 5 Sr, edges with 8 Sr, and corners with 8 Sr.", "The formation energy is relative to fcc Sr (ferromagnetic in r²SCAN, unlike the real metal; the moments lower that metal by about 8 meV per Sr atom), H₂ molecules, trigonal Te and F₂ molecules.", "No moments survive from a start with parallel spins.", "The band gap is indirect, from the zone-boundary point k = (0.5, 0, 0.5) to the zone-boundary point k = (0, 0, 1). The least direct gap lies at the zone-boundary point k = (0, 0, 1). Here k is in the reciprocal axes of the conventional cell."]}, "run_times": {"relaxation_and_ground_state": ["The learned potential PET-MAD, first guess at the structure, which DFT may not use (5 atoms): 9 s on 4 vCPUs (Intel Xeon).", "r²SCAN single point, 3 runs (5 atoms): from 7 s (75 k-points) to 18 s (400 k-points) on 4 vCPUs (Intel Xeon), summing to 40 s.", "r²SCAN relaxation (5 atoms, 100 k-points, 4 steps): 13 s on 4 vCPUs (Intel Xeon).", "r²SCAN single point with band energies, 2 runs (5 atoms, 100 k-points): 10 s (bands at 10 k-points) and 14 s (bands at 61 k-points) on 4 vCPUs (Intel Xeon).", "r²SCAN+SOC single point with band energies (5 atoms, 75 k-points, bands at 9 k-points): 14 s on 4 vCPUs (Intel Xeon).", "Together these used 6.7 vCPU-minutes."]}}